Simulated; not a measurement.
{"formula": "AgHg2AlTe4", "space_group": "I-42m", "property": "electronic permittivity and Born charges", "method": {"name": "HSE06 perturbation theory, with the ions held, on the structure from r²SCAN+rVV10", "program": "dft", "known_error": "In our tests of HSE06 on 19 crystals without moments, the electronic permittivity was typically 2% from the measured one, and at worst 35% too low."}, "notes": ["The structure's stability wasn't tested in HSE06.", "The remaining notes are on the crystal's structure and ground state.", "The ground state's two gaps alone don't show whether spin–orbit coupling has inverted the bands.", "r²SCAN+rVV10 puts Cu's and Ag's filled d levels too high, so such a compound's gap is typically 0.6 to 1.1 eV too narrow, and can close.", "With spin–orbit coupling a gap in r²SCAN+rVV10 is usually too narrow, unless the bands are inverted, so it needn't be nearer the real one than the gap without."], "caution": "Some of these results are doubtful; see the notes after them.", "values": {"electronic_permittivity": null, "refractive_index": null, "principal_refractive_indices": null, "birefringence": null, "reflectance_below_the_gap": null, "electronic_polarisability_Å3_per_formula_unit": null, "electronic_permittivity_tensor": null, "born_charges_e": null}, "structure": {"cell": {"a": 6.434, "c": 12.532}, "sites": [["Ag", "2a", 0, 0, 0], ["Hg", "4d", 0, 0.5, 0.25], ["Al", "2b", 0, 0, 0.5], ["Te", "8i", 0.2401, 0.2401, 0.3833]], "relaxed_in": "r²SCAN+rVV10", "starting_structure": "a calculated one from the Alexandria database"}, "ground_state": {"method": "r²SCAN+rVV10", "program": "dft", "energy_above_hull_meV_per_atom": 2, "magnetic_order": "none"}, "notes_on_the_results": {"notes": ["The numbers that follow are only as calculated, and are too unsure to count as results. The response to a field didn't converge with the k-points of our usual mesh, and no finer one was run.", "Electronic permittivity ε∞, with the ions held: 8.50 in the plane of a and b and 8.39 along c, with a mean of 8.46. Well below the gap and above the vibrations, the mean gives a refractive index of 2.909, and the birefringence is 0.019, with the lower index for a field along c.", "Born charges in e, as means over directions: Ag +1.16, Hg +2.85, Al +2.42 (principal values +2.27, +2.27 and +2.72), Te −2.32 (principal values −2.85, −2.54 and −1.56).", "Where the gap without exact exchange is narrow or closed, as it is here, HSE06's electronic permittivity can be far off.", "Spin–orbit coupling may invert the bands, and these values, which leave it out, could then be far off."]}, "run_times": {"this_property": ["HSE06 single point (8 atoms, 32 k-points): 38 s on 16 vCPUs (AMD EPYC).", "HSE06 DFPT permittivity and Born charges with their ground state (8 atoms, 32 k-points): 17 min on 16 vCPUs (Intel Xeon).", "Together these used 4.7 vCPU-hours."]}}